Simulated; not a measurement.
{"formula": "Sb(TeO3)Cl", "space_group": "Pnma", "property": "refractive index and optical absorption", "method": {"name": "r²SCAN+rVV10 by independent particles, moved to HSE06's gap, without excitons, local fields, phonons or spin–orbit coupling", "program": "dft", "known_error": "In our tests on 54 crystals with direct gaps over 1.2 eV, it missed the refractive index measured below the gap by 3% on average, while Abbe numbers were about a quarter too high, and absorption near the edge was often only half the measured."}, "notes": ["Local fields would lower the index and the absorption most for light polarised perpendicular to its layers. In our tests on four layered semiconductors, that index less the one within the layers was 0.2 to 0.6 too high, so a large birefringence may be half the real one, and a small one many times too small or of the wrong sign. If p, d or f levels of Sb and Te form a band edge, spin–orbit coupling mixes them, which can brighten a weak or forbidden transition, though not one that parity forbids, and can shrink the spread between polarisations.", "Coordinates of k are in the reciprocal axes of the conventional cell.", "The remaining notes are on the crystal's structure and ground state.", "The gap in r²SCAN+rVV10 is typically 20 to 30% too narrow, by our tests."], "caution": "Some of these results are doubtful; see the notes after them.", "structure": {"cell": {"a": 11.17, "b": 5.409, "c": 7.197}, "sites": [["Sb", "4c", 0.2487, 0.25, 0.0773], ["Te", "4c", 0.4297, 0.25, 0.6761], ["Cl", "4c", 0.0787, 0.25, 0.4003], ["O", "4c", 0.2798, 0.25, 0.8003], ["O", "8d", 0.1249, 0.5027, 0.0075]], "relaxed_in": "r²SCAN+rVV10", "starting_structure": "a calculated one from the Materials Project"}, "values": {"refractive_index_at_long_wavelengths": 2.1, "electronic_permittivity": 4.42, "refractive_index_at_589_nm": 2.17, "refractive_index_at_589_nm_by_polarisation": {"along a": 2.1, "along b": 2.23, "along c": 2.18}, "birefringence_at_long_wavelengths": 0.117, "birefringence_at_589_nm": 0.135, "abbe_number": 23, "onset_of_direct_absorption_at_1_per_μm_eV": 4.65, "onset_above_band_gap_eV": 0.17, "onset_of_direct_absorption_at_10_per_μm_eV": 4.94, "direct_absorption_at_589_nm_per_μm": 0, "efficiency_of_an_ideal_solar_cell_0.5_μm_thick_by_direct_absorption_percent": 0.0}, "ground_state": {"method": "r²SCAN+rVV10", "program": "dft", "energy_above_hull_meV_per_atom": 0, "magnetic_order": "none"}, "notes_on_the_results": {"notes": ["Every transition is moved up by 0.76 eV, which makes the least direct gap 4.56 eV, as in HSE06. The band gap in HSE06 is 4.48 eV, and without phonons nothing is absorbed between the two.", "The transition across r²SCAN+rVV10's least direct gap, at a point near k = (0, 0.16, 0), is weak: its Kane energy 2|p|²/m is 0.08 eV, as a mean over polarisations (0.25 along a, 0.00 along b and 0.00 along c). The first transition at that point whose mean Kane energy is 1 eV or more lies 0.81 eV higher.", "Some polarisation reaches 1 per μm at 4.59 eV, and at 4.91 eV all of them do, a spread of 0.32 eV. By axis, it is first reached at 4.59 eV along a, 4.91 eV along b and 4.71 eV along c.", "Up to 12 eV, the mean ε₂, smoothed, has peaks of 7.8 at 5.8 eV, 9.3 at 6.8 eV and 3.3 at 9.8 eV.", "Spin–orbit coupling, which is left out, narrows the least direct gap by 0.08 eV, and may move the onsets by as much.", "The onsets share the error of HSE06's gap. In our tests on crystals other than halides to which it gave 4 to 6 eV, HSE06 missed 14 measured band gaps by 0.4 eV on average, nearly always too narrow, and 28 edges of absorption by as much, either way."]}, "run_times": {"this_property": ["HSE06 single point with band energies (24 atoms, 18 k-points, bands at 8 k-points): 40 s on 16 vCPUs (Intel Xeon).", "r²SCAN+rVV10 single point with independent-particle optics, 2 runs (24 atoms, 36 k-points): 42 s (1 k-point for the optics, 47 empty bands) and 9.4 min (86 empty bands) on 4 vCPUs (AMD EPYC).", "Together these used 51 vCPU-minutes."]}}